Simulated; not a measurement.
{"formula": "Ca3PdAu2Sn3", "space_group": "P-62m", "property": "Mössbauer parameters", "of": {"nucleus": "197Au"}, "method": {"name": "r²SCAN", "program": "dft", "known_error": "Those of linear gold(I) were 11 to 38% too small, and those of square-planar gold(III) up to 1.9 mm/s off, most of all where the measured one is near zero."}, "notes": ["Spin–orbit coupling is left out, which can move the gradients at and beside Au and Sn. In our tests it moved some heavy elements' by next to nothing, and Bi's in Bi₂Se₃ by over half.", "The line was fitted to shifts from −1.47 to +2.45 mm/s, so one outside that range may be further off."], "structure": {"cell": {"a": 7.598, "c": 4.171}, "sites": [["Ca", "3f", 0.4073, 0, 0], ["Pd", "1a", 0, 0, 0], ["Au", "2d", "1/3", "2/3", 0.5], ["Sn", "3g", 0.7525, 0, 0.5]], "relaxed_in": "r²SCAN", "starting_structure": "a calculated one, made by putting other elements into a structure from the Materials Project or the Crystallography Open Database and relaxing it with the learned potential PET-OMat"}, "values": {"sites": {"Au": {"isomer_shift_mm_per_s": null, "quadrupole_splitting_mm_per_s": 3.43, "Vzz_1e21_V_per_m2": 32.3, "asymmetry": 0, "Vzz_axis": "along c"}}}, "ground_state": {"method": "r²SCAN", "program": "dft", "energy_above_hull_meV_per_atom": 21, "magnetic_order": "none"}, "notes_on_the_results": {"notes": ["The parameters are for atoms at rest. Velocities are for the γ ray of 77.3 keV. The splitting has the sign of eQVzz, for the ground level's tabulated quadrupole moment Q of +547 mb (Stone, IAEA, INDC(NDS)-0833, 2021).", "At Au the isomer shift comes out as +5.02 mm/s.", "By Löwdin's projections in the DFT code, Au's d orbitals hold 9.66 electrons, and dxy + dx²−y² − (dxz + dyz)/2 − dz² is −0.01, with z along the axis of Vzz. These counts move charge from anions to cations, so they compare only between sites with like neighbours, and to about 0.03 electron. A positive imbalance makes Vzz more positive, but uneven p orbitals, which aren't counted, often outweigh it.", "The isomer shift is against a source in Pt, from the density at the nucleus by a straight line that is fitted to the measured shifts of 12 sites. It misses those by nearly a fifth of their range, so the shift isn't given as a value."]}, "run_times": {"this_property": ["r²SCAN single point with electric field gradients (9 atoms, 2,420 k-points): 2.9 min on 4 vCPUs (Intel Xeon).", "r²SCAN single point with electric field gradients on a coarser k-mesh as a check (9 atoms, 1,215 k-points): 2.2 min on 4 vCPUs (Intel Xeon).", "r²SCAN single point (9 atoms, 588 k-points): 33 s on 4 vCPUs (AMD EPYC).", "Together these used 23 vCPU-minutes."]}}